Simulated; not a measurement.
{"formula": "Na2CrF4", "space_group": "P2_1/c", "property": "relaxed structure and formation energy", "method": {"name": "r²SCAN+U (U = 1 eV on Cr)", "program": "dft", "known_error": "On oxides and halides with a U in our tests, it missed measured formation enthalpies by 0.03 eV per atom and volumes by 1% on average. Its competing phases and elements may have used any of our builds. Put on one zero, their energies agreed within 0.13 meV per atom in nine of ten, but about one magnetic run in fifty ended in another state."}, "notes": ["A learned potential took the relaxation's first steps, and DFT finished it. No distortion of lower symmetry was looked for, except any that an order of spins or orbitals brings, so the crystal may be unstable against one.", "The hull is built from a list of measured and predicted phases of these elements, in the same method. Most of those were relaxed by a learned potential and then loosely by DFT, which in a few left the potential's cell as it was.", "The energies of the metals with a U, and of O₂, F₂ and Cl₂, each have a shift that is fitted to measured formation enthalpies.", "In our tests on fluorides of Cr and Co, the method favoured the metal's higher valence by about 0.2 eV per metal atom, which bears on the energy above the hull.", "A label such as F1 counts that element's sites, in the structure's order.", "The formation energy is relative to bcc Na, Cr's fitted energy and F₂'s fitted energy.", "Our list of phases has no other structure of this formula, so none was compared.", "In our tests on five chlorides and bromides, the gap in r²SCAN with a U was up to 1.5 eV too narrow. We have tested no fluoride, whose gap may be several eV too narrow.", "r²SCAN+U can choose the wrong magnetic order, or give one to a crystal that really has none."], "caution": "Some of these results are doubtful; see the notes after them.", "values": {"formation_energy_eV_per_atom": -2.869, "energy_above_hull_meV_per_atom": 68, "band_gap_eV": 2.42, "gap_is_direct": false, "least_direct_gap_eV": 2.58, "density_g_per_cm3": 3.26, "volume_Å3_per_atom": 12.64, "magnetic_order": "ferromagnetic", "kind_of_order_is_decided_in_this_method": false, "net_moment_μB_per_formula_unit": 4.0, "dimensions_of_bonding": 3, "is_polar": false, "nearest_neighbours_Å": {"Cr–F": 1.98, "Na–F": 2.27}, "neighbours": {"Na": "7 F at 2.27 to 2.69 Å", "Cr": "6 F (2 at 1.98, 2 at 1.99 and 2 at 2.44 Å) [CrF₆ octahedron, uneven bonds, angles 82 to 98°]", "F1": "1 Cr at 1.98 Å and 4 Na (2 at 2.30, 1 at 2.39 and 1 at 2.41 Å)", "F2": "2 Cr at 1.99 and 2.44 Å and 3 Na (1 at 2.27, 1 at 2.40 and 1 at 2.69 Å)"}, "shortest_distances_of_other_pairs_Å": {"Na–Na": 3.09, "Na–Cr": 3.34, "Cr–Cr": 3.36}, "lowest_mixture_of_other_formulas": [{"formula": "Na3CrF6", "space_group": "P2_1/c", "share_of_atoms": 0.952, "formation_energy_eV_per_atom": -3.083, "structure_is_from": "the Materials Project"}, {"formula": "Cr", "share_of_atoms": 0.048}], "energy_above_that_mixture_meV_per_atom": 68}, "measured": ["Measured at an unlisted temperature: a = 3.348 Å, b = 9.549 Å, c = 5.665 Å and β = 92.85° (Zeitschrift für Naturforschung B 44, 715, 1989; COD 7222944). The relaxed volume is 2.1% smaller. In the measured cell, the relaxed fractional coordinates put every atom within 0.05 Å of its measured place.", "Measured: volume 12.92 Å³/atom (diffraction)."], "structure": {"cell": {"a": 3.357, "b": 9.36, "c": 5.641, "beta": 92.77}, "sites": [["Na", "4e", 0.4874, 0.1822, 0.5783], ["Cr", "2a", 0, 0, 0], ["F", "4e", 0.0072, 0.6958, 0.6321], ["F", "4e", 0.4307, 0.0486, 0.2416]], "relaxed_in": "r²SCAN+U (U = 1 eV on Cr)", "before_relaxation": {"source": "a measured one from the Crystallography Open Database", "space_group": "P2_1/c", "cell": {"a": 3.348, "b": 9.549, "c": 5.665, "beta": 92.85}, "sites": [["Na", "4e", 0.4872, 0.1826, 0.5728], ["Cr", "2a", 0, 0, 0], ["F", "4e", 0.0061, 0.6922, 0.6367], ["F", "4e", 0.4373, 0.0493, 0.2381]]}}, "notes_on_the_results": {"notes": ["Through its 7 F, Na shares faces with 2 Na, edges with 3 Na and 4 Cr, and corners with 6 Na and 2 Cr. Through its 6 F, Cr shares edges with 8 Na and 2 Cr, and corners with 4 Na.", "The relaxed crystal is itself among the listed phases, one from the Materials Project, and the Materials Project or the COD lists a sample in its space group.", "The lowest calculated mixture of competing phases rests on the fitted energy of Cr, with which that metal's compounds are usually off by 0.1 eV for each of its atoms, and seldom by over 0.3. Alloys and other metal-rich compounds of Cr are left out in r²SCAN+U, and one of them might lower the mixture.", "The magnetic order is undecided, since the lowest states are too close to rank with confidence.", "Occupations of the d shells' natural orbitals, out of 1 for each spin, with U = 1 eV on Cr: Cr, majority 0.99 × 3, 0.95, 0.18 and minority 0.14, 0.07, 0.06, 0.04 × 2.", "The electrons with a U may settle in several states, and this is the lowest that a search found in this cell.", "The band gap is indirect, from the zone-boundary point k = (0.5, 0, 0) to Γ. Both edges of the gap belong to the majority spin. The least direct gap within one spin lies at Γ. Here k is in the reciprocal axes of the conventional cell."]}, "run_times": {"relaxation_and_ground_state": ["r²SCAN+U single point, 11 runs (spin-polarised): from 9 s (14 atoms, 36 k-points, light settings) to 28 s (28 atoms, 24 k-points, light settings) on 4 vCPUs (AMD EPYC), summing to 3.0 min.", "r²SCAN+U single point, 10 runs (spin-polarised): from 7 s (28 atoms, 28 k-points, light settings) to 43 s (28 atoms, 110 k-points) on 16 vCPUs (AMD EPYC), summing to 2.8 min.", "r²SCAN+U search for the lowest filling of the orbitals, 2 runs (14 atoms, 20 k-points, spin-polarised, light settings): 9 to 11 s each on 4 vCPUs (AMD EPYC).", "r²SCAN+U relaxation (14 atoms, 48 k-points, spin-polarised, 6 steps): 15 s on 16 vCPUs (AMD EPYC).", "r²SCAN+U single point with band energies, 2 runs (14 atoms, 220 k-points, spin-polarised): 15 s (bands at 10 k-points) and 20 s (bands at 125 k-points) on 16 vCPUs (AMD EPYC).", "Together these used 71 vCPU-minutes."]}}